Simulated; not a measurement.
{"formula": "Au4Ga", "space_group": "Cmmm", "property": "surface energy and work function", "of": {"face": "(0 0 1)", "termination": "half a plane of Au, with Au2Ga at 1.98 Å beneath it as cut"}, "method": {"name": "r²SCAN on a slab", "program": "dft", "known_error": "In our r²SCAN tests, work functions were 0.2 eV too low on average and up to 0.7 (37 faces of 16 crystals), and five elements' mean surface energies within 21% of measurement; compounds' are untested."}, "notes": ["The surface stress is rough: in our test on one face of a metal, it went from 0.8 to 1.9 N/m with the mesh and the thickness.", "The cut leaves half of one plane on each side, and a face that ends in a whole plane can have very different values.", "The cut breaks 25.9 Au–Au (2.80 to 3.07 Å) and 8.6 Au–Ga (2.63 Å) bonds per nm², for the two new faces together.", "The slab is bare and stoichiometric. A learned potential (PET-OMat) chose its cut and starting positions, from which r²SCAN relaxed it. A reconstruction may have been missed, and no other thickness was tried.", "The values leave out spin–orbit coupling."], "caution": "Some of these results are doubtful; see the notes after them.", "structure": {"cell": {"a": 3.955, "b": 11.735, "c": 3.969}, "sites": [["Au", "4i", 0, 0.3475, 0], ["Au", "4j", 0, 0.1476, 0.5], ["Ga", "2a", 0, 0, 0]], "relaxed_in": "r²SCAN", "starting_structure": "a calculated one from the Alexandria database", "slab": {"atoms": 40, "thickness_A": 15.9, "surface_cell": {"a": 3.95, "b": 11.73, "gamma": 90.0}}}, "values": {"surface_energy_J_per_m2": 0.82, "work_function_eV": 4.98, "tensile_surface_stress_averaged_over_directions_N_per_m": 0.5, "outer_atoms_move_out_from_slab_middle_A": {"Au": {"least": -1.18, "greatest": -0.48}}}, "ground_state": {"method": "r²SCAN", "program": "dft", "energy_above_hull_meV_per_atom": 23, "magnetic_order": "none"}, "notes_on_the_results": {"notes": ["Relaxing forms new Au–Au bonds of 2.82 Å in place of severed ones.", "It moves Au atoms by up to 1.9 Å, so the values are of a face that has rearranged, and may no longer end as it was cut."]}, "run_times": {"this_property": ["The learned potential PET-OMat, first guess at the structure, which DFT may not use (5 atoms): 7 s on 4 vCPUs (AMD EPYC).", "The learned potential PET-OMat, screening and relaxations of candidate slabs, 3 runs (at most 112 atoms): from 27 s (1 face) to 2.3 min (13 faces) on 16 vCPUs, summing to 3.6 min.", "r²SCAN relaxation in a fixed cell, 3 runs (cell with vacuum): from 17 s (15 atoms, 100 k-points, 3 steps) to 3.9 min (40 atoms, 40 k-points, 7 steps) on 16 vCPUs, summing to 4.5 min.", "r²SCAN single point, 4 runs: from 20 s (15 atoms, 196 k-points, cell with vacuum) to 2.8 min (40 atoms, 70 k-points, cell with vacuum) on 16 vCPUs (Intel Xeon), summing to 4.5 min.", "r²SCAN single point, 2 runs (5 atoms): 50 s (2,268 k-points) and 52 s (2,352 k-points) on 4 vCPUs (Intel Xeon).", "Together these used 3.5 vCPU-hours.", "These runs were for 3 cuts of its faces together."]}}